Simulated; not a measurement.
{"formula": "Na3MoO4Cl", "space_group": "P4/nmm", "property": "relaxed structure and ground state", "method": {"name": "SCAN", "program": "VASP 6.6.1", "in_general": "The crystal is relaxed with density functional theory in VASP, a plane-wave PAW code, using SCAN, a meta-GGA functional, with spin. DFT starts from a learned potential's guess (PET-MAD or PET-OMat) where that lies near the starting structure, and from the starting structure too where the guess goes far. A few collinear magnetic orders are tried wherever a moment survives, and the relaxation keeps the starting symmetry unless such an order lowers it. All this is at 0 K, for perfectly ordered crystals, without zero-point energy, spin–orbit coupling, a Hubbard U or long-range dispersion forces. VASP gives the energies, forces and stresses, and our own optimiser moves the atoms and the cell, with the stress corrected for the finite cutoff."}, "structure": {"origin_choice": 2, "cell": {"a": 7.404, "c": 5.264}, "sites": [["Na", "2c", 0.25, 0.25, 0.3542], ["Na", "4d", 0, 0, 0], ["Mo", "2b", 0.75, 0.25, 0.5], ["O", "8i", 0.25, 0.5594, 0.2974], ["Cl", "2c", 0.25, 0.25, 0.8396]], "relaxed_in": "SCAN", "starting_structure": "a measured one from the Crystallography Open Database", "before_relaxation": {"space_group": "P4/nmm", "origin_choice": 2, "cell": {"a": 7.494, "c": 5.341}, "sites": [["Na", "2c", 0.25, 0.25, 0.3642], ["Na", "4d", 0, 0, 0], ["Mo", "2b", 0.75, 0.25, 0.5], ["O", "8i", 0.25, 0.5616, 0.3025], ["Cl", "2c", 0.25, 0.25, 0.8478]]}}, "values": {"volume_Å3_per_atom": 16.03, "density_g_per_cm3": 3.04, "formation_energy_eV_per_atom": -2.227, "band_gap_eV": 4.78, "least_direct_gap_eV": 4.82, "magnetic_order": "none"}, "measured": ["Measured at an unlisted temperature: a = 7.494 Å and c = 5.341 Å (Han et al., Journal of Solid State Chemistry, 2016; COD 1561543). The relaxed volume is 3.8% smaller. In the measured cell, the relaxed fractional coordinates put every atom within 0.06 Å of its measured place."], "notes_on_the_results": {"notes": ["Relaxed Na₃MoO₄Cl: space group P4/nmm, 18 atoms in the primitive cell, 16.03 Å³ per atom, 3.04 g/cm³", "Neighbours: Na1 has 4 O at 2.31 Å and 2 Cl at 2.56 and 2.71 Å [NaO₄Cl₂ octahedron, angles 83 to 97°]. Na2 has 4 O at 2.46 Å and 2 Cl at 2.75 Å [NaO₄Cl₂ octahedron, angles 79 to 101°]. Mo has 4 O at 1.77 Å [MoO₄ tetrahedron]. O has 1 Mo at 1.77 Å and 3 Na (1 at 2.31 and 2 at 2.46 Å). Cl has 6 Na (1 at 2.56, 1 at 2.71 and 4 at 2.75 Å). The shortest Na–Na distance is 3.21 Å and Na–Mo 3.71 Å.", "Formation energy: −2.227 eV per atom, from bcc Na (space group Im-3m), bcc Mo (space group Im-3m), O₂ molecules and Cl₂ molecules.", "Magnetism: no moments survive from a start with parallel spins.", "Band gap (SCAN): 4.78 eV, indirect, from Z to Γ. The least direct gap is 4.82 eV, at Γ."]}, "run_times": {"this_calculation": ["VASP, SCAN single point, 2 runs (18 atoms): 4.3 min (16 k-points, spin-polarised, light settings) and 5.2 min (72 k-points) on 4 vCPUs (AMD EPYC).", "The learned potential PET-OMat, finite-difference Hessian to precondition DFT's relaxation (18 atoms): 10 s on 4 vCPUs (AMD EPYC).", "VASP, SCAN relaxation (18 atoms, 16 k-points, 7 steps): 8.4 min on 16 vCPUs (AMD EPYC).", "VASP, SCAN single point with band energies (18 atoms, 45 k-points, bands at 56 k-points): 6.3 min on 16 vCPUs (AMD EPYC).", "Together these used 4.5 vCPU-hours."]}}